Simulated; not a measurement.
{"formula": "AgScSeS", "space_group": "R3m", "property": "spin–orbit splittings at the band edges", "method": {"name": "r²SCAN with spin–orbit coupling", "program": "dft", "known_error": "In our tests on 11 semiconductors with no atom heavier than tellurium, r²SCAN's split-off energies were typically 5% under the measured ones (in Carrier and Wei, arXiv:cond-mat/0403409), while its gaps are usually too narrow, and its spin splittings have had only one test against measurement (Sakano et al., arXiv:1205.3005)."}, "notes": ["The bands, and so the gap, were made self-consistent with spin–orbit coupling, with no atom moved.", "Coordinates of k are in the reciprocal axes of the conventional cell.", "The remaining notes are on the crystal's structure and ground state.", "r²SCAN puts Cu's and Ag's filled d levels too high, so such a compound's gap is typically 0.6 to 1.1 eV too narrow, and can close."], "values": {"r²SCAN_gap_without_the_coupling_eV": 1.34, "r²SCAN_gap_with_the_coupling_eV": 1.24, "valence_top_at": "Γ", "conduction_bottom_at": "zone-boundary point k = (0, 0.5, 1)", "valence_spin_splitting_meV": 0, "valence_spin_splitting_coefficient_α_eV_Å": 0.09, "conduction_spin_splitting_meV": 0, "conduction_spin_splitting_coefficient_α_eV_Å": "under 0.05"}, "structure": {"cell": {"a": 3.856, "c": 20.85}, "sites": [["Ag", "3a", 0, 0, 0], ["Sc", "3a", 0, 0, 0.1557], ["Se", "3a", 0, 0, 0.4111], ["S", "3a", 0, 0, 0.8835]], "relaxed_in": "r²SCAN", "starting_structure": "a calculated one, made by putting other elements into a structure from the Materials Project or the Crystallography Open Database and relaxing it with the learned potential PET-OMat"}, "ground_state": {"method": "r²SCAN", "program": "dft", "energy_above_hull_meV_per_atom": 16, "magnetic_order": "none"}, "notes_on_the_results": {"notes": ["Without the coupling, neither edge is a threefold level that lies clear of the other bands, so no split-off energy is given.", "Spins at the valence edge: the band's two branches lie within 1 meV of each other. Near Γ they part by 2αk, with a linear coefficient α of 0.09 eV Å along [0 0 1] and next to nothing across it. The two branches carry next to no spin.", "Spins at the conduction edge: the band's two branches lie within 1 meV of each other. Near the zone-boundary point k = (0, 0.5, 1) they have no splitting that is linear in k, or one with a coefficient under 0.05 eV Å. The fit gives about 0.045, which is too small to be resolved here."]}, "run_times": {"this_property": ["r²SCAN+SOC single point with band energies (4 atoms, 108 k-points, with a search for the band edges over many further k-points): 9 s on 16 vCPUs (AMD EPYC)."]}}